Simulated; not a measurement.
{"formula": "Sr2Pt3AuAs4", "space_group": "P-4m2", "property": "orbital make-up of the electronic states", "method": {"name": "r²SCAN, with Löwdin's projections of the states", "program": "our DFT code", "known_error": "In our tests on 61 crystals, our DFT code and VASP agreed within 0.05 eV on a centre and 1 point on a share nine times in ten, but another choice of orbitals often changes a share by 10 to 60% of itself, and typically moves a centre by 0.1 eV, or by 0.3 for an early metal's d and 0.7 for a metal's p."}, "notes": ["Our DFT code projects the states on free atoms' orbitals, made orthogonal by Löwdin's method, and our own script averages over energy, so counts and shares are approximate.", "A shell's centre is the mean energy of the middle 80% of its filled states, over all its element's atoms, and its marks are the means around their 10% and 90% points. Its count includes its share of the bonds, so a formally empty shell has one too.", "Energies are from the Fermi level, and states are counted down to −12 eV, or −17 for As 4s and As 4p. A shell may have gaps between its marks, so its centre is a mean and needn't be a level. Weight in a distant band can pull a mark far out, and the centre too.", "Densities of states are of both spins, and are converged to about 5%, except beside narrow peaks and in dips. Those at the Fermi level are averaged over about 0.1 eV, so beside a steep edge they take in its tail.", "The rest of the states lies in shells that aren't named, such as most elements' outer s, or in no orbital, as between the atoms. Most metals' empty p shells aren't projected on, so their neighbours' counts and shares take in part of that weight.", "The empty d shell of Sr is projected on for the shares, and not for the counts.", "The d shell of Sr is wide enough to take in part of the neighbours' states, so its weight at the Fermi level can be too high.", "These states are calculated without spin–orbit coupling, which would split Au 5d and Pt 5d."], "structure": {"cell": {"a": 4.495, "c": 10.112}, "sites": [["Sr", "2g", 0, 0.5, 0.2512], ["Pt", "1a", 0, 0, 0], ["Pt", "2g", 0, 0.5, 0.6148], ["Au", "1b", 0.5, 0.5, 0], ["As", "1c", 0.5, 0.5, 0.5], ["As", "1d", 0, 0, 0.5], ["As", "2g", 0, 0.5, 0.8605]], "relaxed_in": "r²SCAN", "starting_structure": "a calculated one from the Alexandria database"}, "values": {"filled_shells": {"Pt 5d": {"electrons_per_atom": 9.0, "centre_eV": -3.55, "lower_mark_eV": -5.7, "upper_mark_eV": -1.3}, "Au 5d": {"electrons_per_atom": 9.7, "centre_eV": -4.82, "lower_mark_eV": -6.0, "upper_mark_eV": -2.8}, "As 4s": {"electrons_per_atom": 1.8, "centre_eV": -11.41, "lower_mark_eV": -12.9, "upper_mark_eV": -3.9}, "As 4p": {"electrons_per_atom": 3.8, "centre_eV": -4.0, "lower_mark_eV": -6.6, "upper_mark_eV": -0.7}}, "states_at_the_fermi_level_per_eV_per_atom": 0.3, "mean_states_per_eV_per_atom_in_ranges_from_the_fermi_level": {"−1.5 to 0 eV": 0.56, "−0.3 to 0 eV": 0.45, "0 to 0.3 eV": 0.27, "0 to 1.5 eV": 0.29}, "shares_at_the_fermi_level_percent": {"As 4p": 41, "Pt 5d": 27, "Sr 4d": 12, "As 4s": 6, "Au 5d": 4, "the rest": 10}, "states_at_the_fermi_level_per_eV_per_atom_of_its_element": {"Sr 4d": 0.18, "Pt 5d": 0.28, "Au 5d": 0.12, "As 4s": 0.045, "As 4p": 0.31}}, "ground_state": {"method": "r²SCAN", "program": "our DFT code", "energy_above_hull_meV_per_atom": 107, "magnetic_order": "none"}, "notes_on_the_results": {"notes": ["Within 1.5 eV of the Fermi level the density of states, per eV and atom and averaged over about 0.1 eV, is highest (0.71) at −1.25 eV. Within 1.5 eV of the Fermi level it is lowest (0.22) at +0.45 eV."]}, "run_times": {"this_property": ["Our DFT code, r²SCAN single point with density of states, 2 runs (10 atoms, 256 k-points, 1,575-point k-mesh for the density of states): 27 to 29 s each on 16 vCPUs (AMD EPYC).", "Of these, the runs added for the analysis of the shells (methods run: r²SCAN) used 7.7 vCPU-minutes.", "Of these, the runs added for the analysis of the Fermi level (methods run: r²SCAN) used 7.2 vCPU-minutes.", "A calculation may also rest on runs that weren't added for it."]}}